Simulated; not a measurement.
{"material": "amorphous Si₀.₆Sc₀.₄O₁.₈ on GaN", "family": "amorphous insulators on GaN and silicon carbide", "design": {"channel": "GaN", "host": "Si", "guest": "Sc", "share": 0.4, "nitrogen": 0}, "what": "one cell of amorphous Si₀.₆Sc₀.₄O₁.₈", "formula": "Sc16O72Si24", "method": "Quenched from the melt with the learned potential PET-MAD, which also gave the vibrations, and relaxed with its cell in r²SCAN (our DFT code). The gap with vibrations is from one snapshot, so its difference from the gap at rest is noisy. A gap is at Γ. It passes over one filled level for every 20 anions, and up to as many empty ones that are spread over fewer than ten atoms. The optical permittivity is from r²SCAN in VASP.", "check_against_measurements": {"summary": "Barriers for holes were compared with 18 photoemission values from three groups, mostly of simple oxides on GaN. A change of insulator within one group's values was 0.63 eV off, against 1.03 eV for predicting no change, but among the metal oxides alone it was hardly better than predicting no change. Barriers for electrons failed the same check (1.6 eV off, no better than no change), and oxynitrides, the interface's own dipole and the other properties are unchecked.", "properties": {"barrier for holes": {"bar": "missed, with an error in a change of 0.63 eV, where 0.5 was allowed and predicting no change gives 1.03", "least_change_taken_as_resolved": "0.65 eV"}}, "failed": {"barrier for electrons": "an error in a change of 1.63 eV, against a bar of 0.50 and 1.60 for predicting no change"}}, "known_limit": "Against 12 measured cases on GaN and SiC, ten of this method's conduction edges were within about 0.8 eV, as often high as low. MgO's was about 3 eV too low, and that of an oxide of Al and Ti 1.5 eV too high. So a change in the barrier for electrons between insulators was no better than predicting none.", "caveats": ["By our own rule, a cell is partly crystallised if its cations' strongest Bragg peak is over half a perfect crystal's. Glassy ones have 0.15 to 0.4 of it, and some lie between.", "The hybrid's gaps of these glasses can miss those of real films by about 2 eV either way. Silica's is 9.9 eV against a measured 8.9 (Afanas'ev and Stesmans, 2000), and MgO's barriers on GaN are 2.3 eV for holes and 0.1 for electrons, against a measured 1.2 and 2.8 (Supardan and colleagues, 2019)."], "quench_ps": 14.4, "partly_crystallised": false, "density_g_cm3": 2.783, "optical_permittivity_zz": 2.813, "gap_ev": {"r2scan": 4.95, "hse06": 6.177, "dielectric_dependent_pbe0": 7.785, "dielectric_dependent_pbe0_with_vibrations": 7.606}, "cations": {"Sc": {"anions_around": 5.875, "median_bond_angstrom": 2.119}, "Si": {"anions_around": 4.042, "median_bond_angstrom": 1.625}}, "largest_force_left_ev_angstrom": 0.053, "structure_from_learned_potential": {"lattice_angstrom": [[11.539, 0.0, 0.0], [0.0, 11.539, 0.0], [0.0, 0.0, 11.539]], "sites_fractional": [["O", 0.8665, 0.8556, 0.8204], ["O", 0.6921, 0.5866, 0.1303], ["O", 0.0795, 0.0409, 0.8351], ["Si", 0.9309, 0.7066, 0.2309], ["Sc", 0.2499, 0.3771, 0.4219], ["O", 0.32, 0.1908, 0.4539], ["O", 0.2882, 0.3097, 0.2553], ["Si", 0.4482, 0.6586, 0.8836], ["Sc", 0.3827, 0.1524, 0.2958], ["O", 0.1265, 0.4083, 0.0909], ["Sc", 0.7728, 0.4242, 0.5761], ["O", 0.5454, 0.4446, 0.2461], ["O", 0.9685, 0.629, 0.7771], ["Sc", 0.7894, 0.9539, 0.4796], ["Sc", 0.7809, 0.8991, 0.1481], ["Sc", 0.7919, 0.0174, 0.8664], ["Si", 0.1121, 0.9147, 0.778], ["O", 0.9502, 0.4699, 0.5252], ["Si", 0.2991, 0.8657, 0.627], ["O", 0.4408, 0.132, 0.8897], ["O", 0.825, 0.1823, 0.8406], ["O", 0.1278, 0.3281, 0.5311], ["Si", 0.8654, 0.3076, 0.2209], ["Si", 0.1078, 0.1572, 0.9039], ["O", 0.3279, 0.7816, 0.3505], ["O", 0.6003, 0.8426, 0.1653], ["O", 0.3207, 0.2038, 0.6896], ["Sc", 0.529, 0.4929, 0.4433], ["O", 0.3372, 0.5248, 0.3565], ["O", 0.3936, 0.3763, 0.5339], ["O", 0.5093, 0.7587, 0.9596], ["O", 0.954, 0.9562, 0.4182], ["O", 0.7529, 0.2453, 0.2828], ["O", 0.459, 0.9598, 0.0308], ["O", 0.4387, 0.8504, 0.6088], ["Si", 0.6818, 0.1322, 0.3307], ["Si", 0.4308, 0.7073, 0.6329], ["O", 0.8757, 0.0356, 0.0258], ["O", 0.3751, 0.3853, 0.0418], ["O", 0.5172, 0.5397, 0.9193], ["O", 0.9893, 0.5855, 0.1714], ["Sc", 0.5246, 0.8241, 0.3273], ["O", 0.0801, 0.6016, 0.9674], ["O", 0.0274, 0.8917, 0.6678], ["O", 0.5986, 0.3659, 0.9956], ["O", 0.7928, 0.365, 0.1165], ["Si", 0.3588, 0.2222, 0.8218], ["Si", 0.288, 0.9136, 0.3785], ["O", 0.838, 0.7934, 0.5706], ["O", 0.1044, 0.8047, 0.8626], ["Si", 0.976, 0.4994, 0.3875], ["O", 0.5123, 0.178, 0.5898], ["O", 0.5865, 0.6563, 0.3262], ["O", 0.0271, 0.2647, 0.8766], ["O", 0.2817, 0.7222, 0.6485], ["Sc", 0.7323, 0.4873, 0.0025], ["Sc", 0.9492, 0.7344, 0.931], ["O", 0.216, 0.5996, 0.1629], ["Sc", 0.6198, 0.2944, 0.1561], ["O", 0.6846, 0.9176, 0.9798], ["O", 0.36, 0.1442, 0.1133], ["Si", 0.3868, 0.239, 0.5682], ["O", 0.4708, 0.6257, 0.5333], ["O", 0.9503, 0.2054, 0.1805], ["O", 0.2458, 0.9222, 0.5122], ["O", 0.4569, 0.6197, 0.1454], ["O", 0.5856, 0.1505, 0.0698], ["O", 0.0981, 0.1272, 0.044], ["O", 0.2379, 0.2144, 0.9009], ["O", 0.2455, 0.9336, 0.7355], ["Si", 0.4748, 0.4092, 0.9442], ["Si", 0.577, 0.5834, 0.2055], ["Si", 0.638, 0.2291, 0.5558], ["Si", 0.562, 0.8654, 0.0297], ["O", 0.9087, 0.7744, 0.098], ["O", 0.9045, 0.617, 0.3583], ["Sc", 0.7498, 0.6986, 0.4345], ["Si", 0.0503, 0.4038, 0.6164], ["O", 0.6263, 0.3426, 0.4748], ["Sc", 0.2161, 0.648, 0.3271], ["O", 0.65, 0.8512, 0.4362], ["Sc", 0.2357, 0.2774, 0.0918], ["O", 0.8034, 0.6213, 0.9166], ["O", 0.1259, 0.4857, 0.699], ["O", 0.7387, 0.0164, 0.2828], ["Sc", 0.1565, 0.6231, 0.8042], ["Si", 0.8859, 0.8717, 0.6787], ["O", 0.7234, 0.2718, 0.653], ["Si", 0.9035, 0.2925, 0.8134], ["O", 0.3122, 0.6345, 0.8831], ["O", 0.8169, 0.7828, 0.2813], ["O", 0.0495, 0.7778, 0.2887], ["O", 0.7654, 0.5351, 0.7009], ["O", 0.9276, 0.3889, 0.3139], ["O", 0.6971, 0.1229, 0.4721], ["O", 0.4225, 0.3474, 0.8293], ["Si", 0.4641, 0.0989, 0.0267], ["O", 0.8602, 0.4189, 0.8682], ["O", 0.5529, 0.1769, 0.2958], ["O", 0.9443, 0.3306, 0.6822], ["Si", 0.1017, 0.5463, 0.0936], ["Si", 0.8546, 0.5533, 0.8027], ["Sc", 0.3594, 0.4887, 0.1875], ["O", 0.9878, 0.9804, 0.1972], ["O", 0.1742, 0.963, 0.3122], ["O", 0.8114, 0.9911, 0.66], ["Si", 0.9748, 0.0876, 0.1091], ["O", 0.6979, 0.5445, 0.4782], ["O", 0.4043, 0.9814, 0.3385], ["O", 0.1145, 0.5139, 0.3802], ["O", 0.4933, 0.6819, 0.7529], ["Si", 0.0382, 0.9208, 0.3155]]}, "structure_after_r2scan": {"lattice_angstrom": [[11.287, -0.147, -0.074], [-0.147, 11.545, -0.176], [-0.074, -0.176, 11.658]], "sites_fractional": [["O", 0.8643, 0.8556, 0.8173], ["O", 0.7035, 0.5834, 0.1409], ["O", 0.0724, 0.0386, 0.8358], ["Si", 0.9307, 0.7082, 0.2308], ["Sc", 0.2446, 0.3761, 0.4165], ["O", 0.3098, 0.1897, 0.447], ["O", 0.2847, 0.3059, 0.2518], ["Si", 0.448, 0.6483, 0.8789], ["Sc", 0.3739, 0.1494, 0.2899], ["O", 0.1453, 0.4223, 0.0918], ["Sc", 0.7655, 0.4284, 0.5751], ["O", 0.5482, 0.4421, 0.2461], ["O", 0.9631, 0.6286, 0.7778], ["Sc", 0.7919, 0.9591, 0.4823], ["Sc", 0.7804, 0.897, 0.1487], ["Sc", 0.7915, 0.0155, 0.8694], ["Si", 0.1144, 0.9136, 0.7807], ["O", 0.9471, 0.477, 0.5309], ["Si", 0.3109, 0.8711, 0.6377], ["O", 0.425, 0.1134, 0.8833], ["O", 0.8128, 0.1804, 0.8364], ["O", 0.1199, 0.3294, 0.5246], ["Si", 0.8718, 0.3044, 0.2282], ["Si", 0.1013, 0.1597, 0.9004], ["O", 0.3352, 0.7871, 0.3621], ["O", 0.5995, 0.8377, 0.1594], ["O", 0.3129, 0.2026, 0.6852], ["Sc", 0.5238, 0.4937, 0.439], ["O", 0.3395, 0.522, 0.3499], ["O", 0.3859, 0.376, 0.5335], ["O", 0.5088, 0.7542, 0.9523], ["O", 0.9559, 0.9622, 0.4152], ["O", 0.7548, 0.2431, 0.2842], ["O", 0.4546, 0.9537, 0.0306], ["O", 0.4531, 0.8511, 0.6319], ["Si", 0.6771, 0.1313, 0.3274], ["Si", 0.4329, 0.7065, 0.6339], ["O", 0.8757, 0.0383, 0.0312], ["O", 0.3861, 0.3743, 0.0426], ["O", 0.5153, 0.5332, 0.9162], ["O", 0.9856, 0.5851, 0.1706], ["Sc", 0.528, 0.8264, 0.3218], ["O", 0.0763, 0.6066, 0.9706], ["O", 0.0313, 0.8856, 0.6683], ["O", 0.6129, 0.3714, 0.9996], ["O", 0.8052, 0.3573, 0.1206], ["Si", 0.3564, 0.2135, 0.8172], ["Si", 0.2999, 0.9203, 0.3908], ["O", 0.8367, 0.794, 0.5676], ["O", 0.1054, 0.8063, 0.8641], ["Si", 0.9748, 0.506, 0.3956], ["O", 0.5031, 0.1763, 0.5821], ["O", 0.585, 0.6577, 0.3244], ["O", 0.0184, 0.2638, 0.8736], ["O", 0.282, 0.7277, 0.6446], ["Sc", 0.7541, 0.4845, 0.0156], ["Sc", 0.9475, 0.7382, 0.932], ["O", 0.2169, 0.6165, 0.169], ["Sc", 0.6206, 0.2941, 0.1548], ["O", 0.6843, 0.9173, 0.9798], ["O", 0.3499, 0.1362, 0.1079], ["Si", 0.3765, 0.2384, 0.564], ["O", 0.4684, 0.6328, 0.5261], ["O", 0.9627, 0.205, 0.1932], ["O", 0.2678, 0.9347, 0.5248], ["O", 0.4614, 0.6109, 0.1392], ["O", 0.5769, 0.1551, 0.0591], ["O", 0.0973, 0.1351, 0.0401], ["O", 0.2339, 0.2193, 0.8952], ["O", 0.2517, 0.9372, 0.7448], ["Si", 0.4848, 0.4021, 0.9451], ["Si", 0.5807, 0.5786, 0.206], ["Si", 0.6314, 0.2297, 0.5515], ["Si", 0.5597, 0.862, 0.0264], ["O", 0.9109, 0.7753, 0.0994], ["O", 0.9054, 0.6208, 0.3601], ["Sc", 0.7477, 0.7004, 0.4314], ["Si", 0.0468, 0.4036, 0.615], ["O", 0.6195, 0.342, 0.4731], ["Sc", 0.2232, 0.6509, 0.3357], ["O", 0.6512, 0.8551, 0.4356], ["Sc", 0.2363, 0.275, 0.0878], ["O", 0.8018, 0.6203, 0.9204], ["O", 0.1268, 0.4844, 0.6997], ["O", 0.7331, 0.016, 0.2776], ["Sc", 0.1513, 0.6225, 0.8061], ["Si", 0.886, 0.8712, 0.6779], ["O", 0.7179, 0.2754, 0.6507], ["Si", 0.8937, 0.2906, 0.8062], ["O", 0.3083, 0.629, 0.8823], ["O", 0.8158, 0.7831, 0.2801], ["O", 0.0525, 0.7823, 0.2901], ["O", 0.7517, 0.5357, 0.7035], ["O", 0.9308, 0.3911, 0.322], ["O", 0.6922, 0.1241, 0.4677], ["O", 0.4371, 0.3308, 0.8314], ["Si", 0.4542, 0.0922, 0.0204], ["O", 0.8552, 0.4185, 0.8629], ["O", 0.5488, 0.1777, 0.2874], ["O", 0.9407, 0.3283, 0.6789], ["Si", 0.1038, 0.5564, 0.095], ["Si", 0.8454, 0.5529, 0.8035], ["Sc", 0.3492, 0.4893, 0.1787], ["O", 0.0025, 0.9835, 0.1966], ["O", 0.1838, 0.9681, 0.3259], ["O", 0.8168, 0.9922, 0.6599], ["Si", 0.9801, 0.0894, 0.1137], ["O", 0.6962, 0.5454, 0.475], ["O", 0.4165, 0.9856, 0.3423], ["O", 0.1163, 0.5217, 0.389], ["O", 0.4914, 0.6627, 0.7484], ["Si", 0.0441, 0.9251, 0.3167]]}, "run_times": ["r²SCAN and HSE06 on the channel's crystal in our DFT code (4 atoms): 11 s on 16 vCPUs (Intel Xeon).", "melt, quench and vibrations of the glass with PET-MAD, 6 runs (112 atoms): 978 to 3,005 s each on 4 vCPUs (AMD EPYC, Intel Xeon).", "r²SCAN relaxation of the glass in our DFT code, 6 runs (112 atoms): 117 to 459 s each on 16 vCPUs (AMD EPYC).", "levels of the glass in our DFT code, once with HSE06 and twice with dielectric-dependent PBE0, 6 runs (112 atoms): 226 to 379 s each on 16 vCPUs (AMD EPYC, Intel Xeon).", "melt and quench of the insulator on the channel with PET-MAD, 10 runs (289 atoms): 1,068 to 1,931 s each on 16 vCPUs (AMD EPYC, Intel Xeon).", "r²SCAN relaxation of the stack in our DFT code, 10 runs (379 atoms): 428 to 923 s each on 16 vCPUs (AMD EPYC, Intel Xeon)."]}